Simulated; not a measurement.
{"formula": "ScS", "space_group": "P6_3/mmc", "property": "orbital make-up of the electronic states", "method": {"name": "r²SCAN, with Löwdin's projections of the states", "program": "our DFT code", "known_error": "In our tests on 61 crystals, our DFT code and VASP agreed within 0.05 eV on a centre and 1 point on a share nine times in ten, but another choice of orbitals often changes a share by 10 to 60% of itself, and typically moves a centre by 0.1 eV, or by 0.3 for an early metal's d and 0.7 for a metal's p."}, "notes": ["Our DFT code projects the states on free atoms' orbitals, made orthogonal by Löwdin's method, and our own script averages over energy, so counts and shares are approximate.", "A shell's centre is the mean energy of the middle 80% of its filled states, over all its element's atoms, and its marks are the means around their 10% and 90% points. Its count includes its share of the bonds, so a formally empty shell has one too.", "Energies are from the Fermi level, and states are counted down to −17 eV. A shell may have gaps between its marks, so its centre is a mean and needn't be a level. Weight in a distant band can pull a mark far out, and the centre too.", "Densities of states are of both spins, and are converged to about 5%, except beside narrow peaks and in dips. Those at the Fermi level are averaged over about 0.1 eV, so beside a steep edge they take in its tail.", "The rest of the states lies in shells that aren't named, such as most elements' outer s, or in no orbital, as between the atoms. Most metals' empty p shells aren't projected on, so their neighbours' counts and shares take in part of that weight.", "The d shell of Sc is wide enough to take in part of the neighbours' states, so its weight in the filled states and at the Fermi level can be too high."], "values": {"filled_shells": {"Sc 3d": {"electrons_per_atom": 2.0, "centre_eV": -3.55, "lower_mark_eV": null, "upper_mark_eV": -0.4}, "S 3p": {"electrons_per_atom": 4.8, "centre_eV": -5.56, "lower_mark_eV": -7.0, "upper_mark_eV": -4.3}}, "states_at_the_fermi_level_per_eV_per_atom": 0.39, "mean_states_per_eV_per_atom_in_ranges_from_the_fermi_level": {"−1.5 to 0 eV": 0.31, "−0.3 to 0 eV": 0.25, "0 to 0.3 eV": 0.52, "0 to 1.5 eV": 0.86}, "shares_at_the_fermi_level_percent": {"Sc 3d": 89, "S 3p": 4, "the rest": 7}, "states_at_the_fermi_level_per_eV_per_atom_of_its_element": {"Sc 3d": 0.7, "S 3p": 0.031}}, "structure": {"cell": {"a": 3.641, "c": 12.365}, "sites": [["Sc", "4f", "1/3", "2/3", 0.6165], ["S", "2a", 0, 0, 0], ["S", "2c", "1/3", "2/3", 0.25]], "relaxed_in": "r²SCAN", "starting_structure": "a calculated one from the Open Quantum Materials Database"}, "ground_state": {"method": "r²SCAN", "program": "our DFT code", "energy_above_hull_meV_per_atom": 0, "magnetic_order": "none"}, "notes_on_the_results": {"notes": ["Part of Sc 3d lies far down, among the s bands, which pull its lower mark down to −9.9 eV, so that isn't given as a value.", "Within 1.5 eV of the Fermi level the density of states, per eV and atom and averaged over about 0.1 eV, is highest (1.31) at +1.45 eV. Within 1.5 eV of the Fermi level it is lowest (0.14) at the lower end of that range."]}, "run_times": {"this_property": ["Our DFT code, r²SCAN single point with density of states (8 atoms, 363 k-points, 2,646-point k-mesh for the density of states): 19 s on 4 vCPUs (AMD EPYC)."]}}